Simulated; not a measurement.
{"title": "Diffusion of W through Hf, by vacancies", "series": ["Guests in Hf, on the host's site", "W in elemental metals, on the host's site"], "method": "Plane-wave PAW DFT in our DFT code, in a neutral periodic cell of the ideal crystal, of fixed size, at 0 K, with no zero-point energy or spin–orbit coupling. The learned potential PET-MAD-S 1.6 proposed starting structures, and gives none of the values. r²SCAN relaxed them with quicker settings: a 2×2×2 k-mesh, a smearing of 0.2 eV, coarser grids, larger cores for a host's late metals, and plane waves that fade out around 390 eV. r²SCAN's energies are single points at those structures, on a 5×5×5 mesh (interpolated from a coarser one) with that cutoff at 390 eV and a search for lower electronic and magnetic states, and are extrapolated from a smearing of 0.1 eV to none. PBEsol, RPBE and optB86b-vdW gave single points on the coarse mesh, with spin only where r²SCAN has moments and with those structures stretched to each one's own lattice, and take r²SCAN's correction for the mesh.", "search": "The potential found 7 forms and tried 47 paths between them. r²SCAN then made 8 relaxations, screened the saddles that could matter by single points, and made 4 climbing-image elastic bands, from bent starts. No saddle's vibrations were calculated. The search allows one vacancy, within 5.7 Å of the guest, and at most one host atom on a wrong site, so it leaves out clusters of vacancies. This is diffusion through the perfect lattice, while in a real film grain boundaries are often much faster.", "definitions": "The migration barrier is the highest saddle of the lowest path found on which the guest can travel without end, over the defect's lowest form. The pair has to travel as a whole, so the vacancy must also get round the guest, or leave it and come back. A binding energy is positive where the two attract. The activation energies are the highest saddle over the lone guest on its site, with and without the cost of making the vacancy, and hold at low temperature while few guests are paired. But where a vacancy costs less than the binding energy, most guests on these sites are paired in equilibrium, so the one with equilibrium vacancies counts from the pair, and equals the migration barrier. Clusters aren't allowed for. A guest that prefers another sort of site has to pay that difference too. A removed host atom joins the host. A relaxation volume is by how much the defect would swell the crystal at a fixed shape (which the bulk modulus also assumes), and directions are on the conventional cell's three axes.", "known_errors": "Against measurements, the main method's activation energies were 7% off on average (0.23 eV, and at worst 32% too low, for Pt in Pt) for self-diffusion in 9 metals, and 6% off on average (0.22 eV, and at worst 17% too high, for Al in Zr) for 14 solutes in Ni, W, Ti and Zr. Differences between guests in one host were off by 0.28 eV, which is 74% of their mean size, and 10 of the 11 over 0.3 eV had the right sign. That misses our mark for the differences. The barrier wasn't checked apart from the other terms. In tests, a final mesh 1.6 times as dense moved 9 barriers by 0.01 eV on average (0.4% of their size, and 0.03 eV at most), and 21 vacancies' formation energies by 0.03 eV on average (1.4% of their size, and 0.13 eV at most). Cells of twice the size moved 14 barriers by 0.09 eV on average (3.0% of their size, and 0.39 eV at most), and 12 vacancies' formation energies by 0.07 eV on average (2.3% of their size, and 0.29 eV at most). VASP in our DFT code's place moved 7 barriers by 0.01 eV on average (0.3% of their size, and 0.02 eV at most), and 4 vacancies' formation energies by 0.01 eV on average (0.3% of their size, and 0.02 eV at most). The search can miss a lower path or form. Of 53 routes that a test searched again, twice as hard and with other potentials, 4 ended with a saddle or a resting form over 0.1 eV lower, and 2 with one that much higher, by up to 23% of the barrier. Binding energies are less sure in proportion. The denser mesh moved 7 of them by 0.03 eV on average (9% of their size, and 0.06 eV at most), and the larger cells moved 10 by 0.04 eV (10%, and 0.14 eV at most).", "host": {"name": "Hf", "structure": "hexagonal close-packed", "space_group": "P6_3/mmc (194)", "r²SCAN lattice constants, Å": [3.199, 3.199, 5.047], "r²SCAN bulk modulus, GPa": 110, "supercell": "96 sites, at least 12.79 Å from their images"}, "values": {"migration barrier, eV": {"r²SCAN": 0.93, "PBEsol": 0.85, "RPBE": 0.86, "optB86b-vdW": 0.83}, "vacancy's formation energy, eV": {"r²SCAN": 2.52, "PBEsol": 2.35, "RPBE": 2.24, "optB86b-vdW": 2.32}, "activation energy with equilibrium vacancies, eV": {"r²SCAN": 3.27, "PBEsol": 3.07, "RPBE": 2.95, "optB86b-vdW": 3.02}, "binding energy of the lowest pair, eV": {"r²SCAN": 0.18, "PBEsol": 0.13, "RPBE": 0.16, "optB86b-vdW": 0.13}, "activation energy at a fixed concentration of vacancies, eV": {"r²SCAN": 0.75, "PBEsol": 0.71, "RPBE": 0.7, "optB86b-vdW": 0.69}, "r²SCAN binding energy of a pair 5.54 Å apart, partly with the quicker settings, eV": 0.0, "the path's highest hop that moves the guest": {"in which": "the guest moves 3.6 Å", "its top over the lowest pair, eV": {"r²SCAN": 0.93, "PBEsol": 0.85, "RPBE": 0.86, "optB86b-vdW": 0.83}}, "directions": "That barrier is for travel within the (0 0 1) plane or any equivalent. A vacancy that goes further than 5.7 Å from the guest wasn't tried, and might open more directions at that barrier.", "migration barrier in all three dimensions (an upper bound), eV": {"r²SCAN": 1.07, "PBEsol": 1.0, "RPBE": 0.98, "optB86b-vdW": 0.97}, "agreement": "r²SCAN, PBEsol, RPBE and optB86b-vdW put the migration barrier from 0.83 to 0.93 eV, a spread of 11% of r²SCAN's value."}, "rates": {"about": "Each is log₁₀ of a rate in s⁻¹, as ν exp(−E/kT) with that functional's energy. ν is 1.4 THz, the frequency in a sine-shaped well of the limiting hop's r²SCAN height, length and mass. That leaves out the entropy and the number of equivalent hops, which can add two or more decades, and an error of 0.1 eV is 0.75 decades at 400 °C.", "one pair's passages over the highest saddle": {"100 °C": {"r²SCAN": -0.5, "PBEsol": 0.7, "RPBE": 0.5, "optB86b-vdW": 1.0}, "400 °C": {"r²SCAN": 5.2, "PBEsol": 5.8, "RPBE": 5.7, "optB86b-vdW": 5.9}, "800 °C": {"r²SCAN": 7.8, "PBEsol": 8.2, "RPBE": 8.1, "optB86b-vdW": 8.3}}, "one guest atom's, with equilibrium vacancies": {"100 °C": {"r²SCAN": -32.1, "PBEsol": -29.3, "RPBE": -27.7, "optB86b-vdW": -28.6}, "400 °C": {"r²SCAN": -12.4, "PBEsol": -10.8, "RPBE": -9.9, "optB86b-vdW": -10.4}, "800 °C": {"r²SCAN": -3.2, "PBEsol": -2.3, "RPBE": -1.7, "optB86b-vdW": -2.0}}}, "the lowest form, in r²SCAN": {"form": "The guest is on a site of Hf, 0.29 Å from its centre. Empty site: Hf (3.4 Å from the guest).", "guest's nearest atoms' distances, Å": {"Hf": [2.92, 2.98, 2.98, 2.99, 2.99, 3.05, 3.05, 3.11, 3.11, 3.21, 3.48]}, "guest's moment, μB": 0.0, "relaxation volume, Å³": -15.9, "atoms around the guest (x y z from it, Å)": "Hf -1.40 2.56 0.00; Hf -2.98 -0.19 0.00; Hf 1.75 2.41 0.00; Hf 0.20 1.61 2.51; Hf 0.20 1.61 -2.51; Hf -1.34 -1.11 2.50; Hf -1.34 -1.11 -2.50; Hf 1.73 -1.04 2.37; Hf 1.73 -1.04 -2.37; Hf -1.32 -2.92 0.00; Hf 1.80 -2.97 0.00"}, "the highest saddle, in r²SCAN": {"on a hop in which": "the guest moves 3.6 Å", "guest's nearest atoms' distances, Å": {"Hf": [2.61, 2.92, 2.92, 2.96, 2.96, 3.12]}, "guest's moment, μB": 0.0, "relaxation volume, Å³": -16.1, "atoms around the guest (x y z from it, Å)": "Hf 0.46 2.57 0.00; Hf 0.51 -1.38 2.52; Hf 0.51 -1.38 -2.52; Hf -1.07 1.35 2.41; Hf -1.07 1.35 -2.41; Hf 0.46 -3.09 0.00; Hf 2.07 1.37 2.41; Hf 2.07 1.38 -2.42"}, "path": {"about": "Energies here are r²SCAN's with the quicker settings, over form A, which is the lowest with the final ones. These hops can be repeated without end, and each round advances the guest by 2.77 Å along [1 2 0] on average.", "forms": {"A": {"energy, eV": 0.0, "form": "The guest is on a site of Hf, 0.29 Å from its centre. Empty site: Hf (3.4 Å from the guest)."}, "B": {"energy, eV": 0.05, "form": "The guest is on a site of Hf, 0.32 Å from its centre. Empty site: Hf (3.4 Å from the guest)."}}, "hops": [{"from": "A", "to": "B", "in which": "an atom of Hf moves 2.86 Å", "top, eV": 0.43}, {"from": "B", "to": "A", "in which": "an atom of Hf moves 2.86 Å", "top, eV": 0.43}, {"from": "A", "to": "A", "in which": "the guest moves 3.6 Å", "top, eV": 0.93}, {"from": "A", "to": "A", "in which": "an atom of Hf moves 2.98 Å", "top, eV": 0.44}]}, "run_times": ["r²SCAN relaxation of the perfect supercell, in our DFT code (96 atoms): 105 s on 16 vCPUs (AMD EPYC).", "r²SCAN single points at the full cutoff, on the fine mesh with a search for lower electronic states, and on the coarse mesh, in our DFT code, 7 runs (95 to 96 atoms): 656 to 1,725 s each on 32 vCPUs (AMD EPYC, Intel Xeon).", "single points in PBEsol, RPBE, optB86b-vdW, in our DFT code, 4 runs (95 to 96 atoms): 333 to 1,996 s each on 8 vCPUs (AMD EPYC).", "relaxations of a reference crystal or molecule in each functional, in our DFT code, 4 runs (1 to 2 atoms): 4 to 14 s each on 8 vCPUs (AMD EPYC).", "a search for forms and paths with the learned potential PET-MAD-S 1.6, which only proposes structures (95 atoms): 419 s on 8 vCPUs (AMD EPYC).", "a stretch of the search for the lowest path, which is many r²SCAN relaxations and elastic bands, in our DFT code, 2 runs (95 atoms): 2,392 to 4,075 s each on 16 vCPUs (AMD EPYC, Intel Xeon).", "a search for single sites' forms with the learned potential PET-MAD-S 1.6, which only proposes structures, 2 runs (95 to 96 atoms): 73 to 109 s each on 4 vCPUs (AMD EPYC).", "r²SCAN relaxations of one site, in our DFT code, 2 runs (95 to 96 atoms): 364 to 501 s each on 8 vCPUs (AMD EPYC, Intel Xeon)."]}